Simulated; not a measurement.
{"formula": "C14H24O2", "space_group": "P2_1", "property": "refractive index and optical absorption", "method": {"name": "r²SCAN+rVV10 by independent particles, moved to HSE06's gap, without excitons, local fields, phonons or spin–orbit coupling", "program": "dft", "known_error": "In our tests on three crystals of molecules or rare-gas atoms the refractive index was 6 to 9% too high, partly because their relaxed cells are denser than the measured ones."}, "notes": ["The onsets rest on HSE06's gap, which is too narrow in such crystals, and leave out excitons, which lower a real edge and so take back much of that error, or reverse it. In our two tests, that gap lay 0.3 and 0.4 eV above the measured edge of absorption.", "Coordinates of k are in the reciprocal axes of the conventional cell.", "The remaining notes are on the crystal's structure and ground state.", "In a crystal of molecules, the gap in r²SCAN+rVV10 was typically 35 to 45% narrower than by G₀W₀ in our tests."], "values": {"refractive_index_at_long_wavelengths": 1.62, "electronic_permittivity": 2.62, "refractive_index_at_589_nm": 1.63, "refractive_index_at_589_nm_by_polarisation": {"along b": 1.62, "at 3° from c": 1.63, "nearly perpendicular to the bc plane": 1.65}, "birefringence_at_long_wavelengths": 0.028, "birefringence_at_589_nm": 0.03, "abbe_number": 66, "onset_of_direct_absorption_at_1_per_μm_eV": 5.58, "onset_above_band_gap_eV": 0.05, "onset_of_direct_absorption_at_10_per_μm_eV": 7.6, "direct_absorption_at_589_nm_per_μm": 0, "efficiency_of_an_ideal_solar_cell_0.5_μm_thick_by_direct_absorption_percent": 0.0}, "structure": {"cell": {"a": 6.375, "b": 9.181, "c": 10.154, "beta": 97.7}, "sites": [["C", "2a", 0.0507, 0, 0.0946], ["C", "2a", 0.1197, 0.9483, 0.2335], ["C", "2a", 0.1825, 0.7548, 0.6126], ["C", "2a", 0.1869, 0.108, 0.6439], ["C", "2a", 0.1838, 0.899, 0.8908], ["C", "2a", 0.2186, 0.0107, 0.0041], ["C", "2a", 0.2241, 0.1648, 0.9466], ["C", "2a", 0.3654, 0.9111, 0.8072], ["C", "2a", 0.3785, 0.0649, 0.7445], ["C", "2a", 0.3804, 0.781, 0.712], ["C", "2a", 0.3997, 0.1764, 0.8592], ["C", "2a", 0.4061, 0.4481, 0.4223], ["C", "2a", 0.4198, 0.5711, 0.3227], ["C", "2a", 0.4218, 0.3008, 0.3561], ["H", "2a", -0.0119, 0.9454, 0.2917], ["H", "2a", 0.0295, 0.9188, 0.8319], ["H", "2a", 0.0362, 0.087, 0.6801], ["H", "2a", 0.0412, 0.7483, 0.6625], ["H", "2a", 0.0692, 0.1885, 0.8903], ["H", "2a", 0.1556, 0.8393, 0.5368], ["H", "2a", 0.1905, 0.84, 0.2299], ["H", "2a", 0.1943, 0.2249, 0.6239], ["H", "2a", 0.179, 0.7894, 0.9324], ["H", "2a", 0.183, 0.0526, 0.5488], ["H", "2a", 0.1999, 0.6512, 0.5627], ["H", "2a", 0.2473, 0.0193, 0.279], ["H", "2a", 0.2506, 0.2443, 0.0272], ["H", "2a", 0.2557, 0.4541, 0.4629], ["H", "2a", 0.2837, 0.5629, 0.2442], ["H", "2a", 0.2866, 0.2883, 0.2778], ["H", "2a", 0.304, 0.6187, 0.8296], ["H", "2a", 0.3718, 0.9885, 0.0628], ["H", "2a", 0.4027, 0.2868, 0.8178], ["H", "2a", 0.4091, 0.6776, 0.3701], ["H", "2a", 0.4128, 0.2116, 0.4265], ["H", "2a", 0.4482, 0.6589, 0.0786], ["H", "2a", 0.4704, 0.9595, 0.4921], ["H", "2a", 0.5117, 0.9019, 0.8778], ["O", "2a", 0.1328, 0.5347, 0.9437], ["O", "2a", 0.4253, 0.6504, 0.7881]], "relaxed_in": "r²SCAN+rVV10", "starting_structure": "a measured one from the Crystallography Open Database"}, "ground_state": {"method": "r²SCAN+rVV10", "program": "dft", "energy_above_hull_meV_per_atom": 81, "magnetic_order": "none"}, "notes_on_the_results": {"notes": ["Every transition is moved up by 1.30 eV, which makes the least direct gap 5.56 eV, as in HSE06. The band gap in HSE06 is 5.53 eV, and without phonons nothing is absorbed between the two.", "The transition across r²SCAN+rVV10's least direct gap, at the zone-boundary point k = (0.5, 0, 0), is forbidden or nearly so: its Kane energy 2|p|²/m is under 0.01 eV. The first transition at that point whose mean Kane energy is 1 eV or more lies 2.90 eV higher.", "Some polarisation reaches 1 per μm at 5.56 eV, and at 5.87 eV all of them do, a spread of 0.31 eV. The first polarisation lies at 31° from a and the last at 43° from c, 85° apart. In between, the strongest absorption falls back to 0.65 per μm, at 5.82 eV.", "Up to 13 eV, the mean ε₂, smoothed by 0.1 eV, has a peak of 0.17 at 5.9 eV.", "The remaining notes are on the crystal's structure and ground state.", "Its volume ends 6% smaller than in the measured structure from which it began. The calculation leaves out thermal and zero-point expansion."]}, "run_times": {"this_property": ["HSE06 single point with band energies (80 atoms, 12 k-points, bands at 7 k-points): 39 s on 16 vCPUs (AMD EPYC).", "r²SCAN+rVV10 single point with independent-particle optics (80 atoms, 36 k-points, 256 bands, k·p interpolation between the k-points): 72 s on 16 vCPUs (Intel Xeon).", "r²SCAN+rVV10 single point with independent-particle optics (80 atoms, 36 k-points, 1 k-point for the optics, 110 empty bands): 68 s on 16 vCPUs (Intel Xeon).", "Together these used 48 vCPU-minutes."]}}